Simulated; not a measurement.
{"formula": "CuGaCl4", "space_group": "Pna2_1", "property": "refractive index and optical absorption", "method": {"name": "r²SCAN by independent particles, moved to HSE06's gap, without excitons, local fields, phonons or spin–orbit coupling", "program": "dft", "known_error": "In our tests on 54 crystals with direct gaps over 1.2 eV, it missed the refractive index measured below the gap by 3% on average, while Abbe numbers were about a quarter too high, and absorption near the edge was often only half the measured."}, "notes": ["The onsets share the error of HSE06's gap. In our tests on 80 compounds of Cu or Ag, HSE06 missed the measured gap by 0.35 eV on average, and was usually too narrow.", "The remaining notes are on the crystal's structure and ground state.", "r²SCAN puts Cu's and Ag's filled d levels too high, so such a compound's gap is typically 1 to 2 eV too narrow, and can close."], "values": {"refractive_index_at_long_wavelengths": 1.75, "electronic_permittivity": 3.08, "refractive_index_at_589_nm": 1.79, "refractive_index_at_589_nm_by_polarisation": {"along a": 1.79, "along b": 1.77, "along c": 1.8}, "birefringence_at_long_wavelengths": 0.021, "birefringence_at_589_nm": 0.026, "abbe_number": 32, "onset_of_direct_absorption_at_1_per_μm_eV": 3.94, "onset_above_band_gap_eV": 0.11, "onset_of_direct_absorption_at_10_per_μm_eV": 4.65, "direct_absorption_at_589_nm_per_μm": 0, "efficiency_of_an_ideal_solar_cell_0.5_μm_thick_by_direct_absorption_percent": 0.1}, "structure": {"cell": {"a": 12.838, "b": 7.704, "c": 6.152}, "sites": [["Cu", "4a", 0.1633, 0.0077, 0], ["Ga", "4a", 0.0872, 0.7578, 0.4958], ["Cl", "4a", 0.0744, 0.2516, 0.8801], ["Cl", "4a", 0.0924, 0.7578, 0.8529], ["Cl", "4a", 0.1644, 0.9933, 0.3745], ["Cl", "4a", 0.1665, 0.5248, 0.3737]], "relaxed_in": "r²SCAN", "starting_structure": "a calculated one from the Materials Cloud three-dimensional crystals database, as copied in the data set Massive Atomic Diversity"}, "ground_state": {"method": "r²SCAN", "program": "dft", "energy_above_hull_meV_per_atom": 0, "magnetic_order": "none"}, "notes_on_the_results": {"notes": ["Every transition is moved up by 1.49 eV, which makes the least direct gap 3.83 eV, as in HSE06. That is also its band gap.", "The transition across r²SCAN's least direct gap, at Γ, is forbidden or nearly so: its Kane energy 2|p|²/m is under 0.01 eV. The first transition at that point whose mean Kane energy is 1 eV or more lies 2.96 eV higher.", "The polarisations' onsets lie close together: their spread, from where one reaches 1 per μm to where all do, is 0.06 eV.", "Up to 11 eV, the mean ε₂, smoothed by 0.1 eV, has peaks of 1.5 at 4.8 eV, 1.2 at 6.5 eV, 2.5 at 7.6 eV and 5.1 at 10.3 eV."]}, "run_times": {"this_property": ["HSE06 single point with band energies (24 atoms, 18 k-points, bands at 6 k-points): 35 s on 32 vCPUs (AMD EPYC).", "r²SCAN single point with independent-particle optics (24 atoms, 36 k-points, 18-point k-mesh for the optics, 230 bands, k·p interpolation between the k-points): 2.6 min on 4 vCPUs (AMD EPYC).", "r²SCAN single point with independent-particle optics (24 atoms, 36 k-points, 1 k-point for the optics, 42 empty bands): 76 s on 4 vCPUs (AMD EPYC).", "Together these used 34 vCPU-minutes."]}}